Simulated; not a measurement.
{"formula": "CaLaV2O6", "space_group": "Pm", "property": "band gap", "method": {"name": "HSE06, without phonons or spin–orbit coupling", "program": "dft", "known_error": "In our tests on seven magnetic oxides of Ti or V, HSE06's gap was 0.9 to 2.2 eV wider than the measured one."}, "notes": ["HSE06 can hold up moments and open a false gap in a compound that is really a metal, as many with one d electron or a mixed valence are.", "Coordinates of k are in the reciprocal axes of the conventional cell.", "The remaining notes are on the crystal's structure and ground state.", "r²SCAN+U can choose the wrong magnetic order, or give one to a crystal that really has none.", "With a U, an order of the d orbitals can distort a crystal far more than it really does."], "values": {"band_gap_eV": 1.58, "gap_type": "indirect", "valence_top_at": "zone-boundary point k = (0.5, 0.5, −0.5)", "conduction_bottom_at": "zone-boundary point k = (0.5, 0, 0)", "least_direct_gap_eV": 1.75, "least_direct_gap_at": "zone-boundary point k = (0.5, 0, −0.5)", "sizes_of_the_largest_moments_within_atomic_spheres_μB": {"V": 1.43}}, "structure": {"cell": {"a": 5.438, "b": 7.734, "c": 5.446, "beta": 90.43}, "sites": [["Ca", "1a", 0, 0, 0], ["Ca", "1b", 0.498, 0.5, 0.5732], ["La", "1a", 0.4873, 0, 0.5085], ["La", "1b", 0.9886, 0.5, 0.0593], ["V", "2c", 0.4921, 0.2495, 0.035], ["V", "2c", 0.9913, 0.2503, 0.5349], ["O", "1a", 0.5691, 0, 0.0466], ["O", "1a", 0.9292, 0, 0.5543], ["O", "1b", 0.0637, 0.5, 0.5223], ["O", "1b", 0.4251, 0.5, 0.0178], ["O", "2c", 0.2042, 0.2101, 0.2514], ["O", "2c", 0.2816, 0.2179, 0.7659], ["O", "2c", 0.6928, 0.2865, 0.3103], ["O", "2c", 0.7715, 0.2851, 0.8138]], "relaxed_in": "r²SCAN+U (U = 1 eV on V)", "starting_structure": "a guess, made by putting other elements into another crystal's structure, and relaxing or resizing it with learned potentials"}, "ground_state": {"method": "r²SCAN+U", "program": "dft", "energy_above_hull_meV_per_atom": 0, "band_gap_eV": 0.44, "magnetic_order": "antiferromagnetic"}, "notes_on_the_results": {"notes": ["The remaining notes are on the crystal's structure and ground state.", "The crystal's structure is within 0.1 Å of space group Pmn2_1.", "The crystal's relaxation began in space group Pmn2_1 with 20 atoms in the primitive cell, and didn't keep that symmetry."]}, "run_times": {"this_property": ["HSE06 single point with band energies (20 atoms, 32 k-points, bands at 2 k-points, spin-polarised): 98 s on 16 vCPUs (AMD EPYC)."]}}